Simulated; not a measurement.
{"material": "amorphous SiO₂/largely crystalline HfO₂ with an oxide layer of 75% Zr and 25% Y", "family": "dipole layers between amorphous silica and largely crystalline hafnia", "design": {"dopant": "Y", "codopant": "Zr", "share": 75}, "added_cations_1e14_per_cm2": {"Y": 1.81, "Zr": 5.44}, "method": "Learned potentials made this structure. NEP89 quenched the two films, and PET-MAD relaxed them, and then, with every mass set to 25 u, melted the middle of the stack at 5000 K, held it at 3200 K for 4.5 ps, cooled it to 1400 K in 9 ps and then to 100 K, and relaxed it. r²SCAN at 500 eV (PAW, Γ point, dipole correction) then relaxed it for up to 12 steps, towards 0.12 eV/Å. Atoms tagged 0 stayed where the potentials put them, and those tagged 2 moved as one body. The undoped stacks' and crystalline oxides' values were calculated beforehand in the DFT code, with the same PAW files. A threshold shift is the vacuum step of a blank, which is the same stack with a layer of HfO₂, less this stack's.", "check_against_measurements": "This method missed its check: for six elements, differences between mean shifts were 0.32 V off, where 0.25 was allowed and predicting no change gives 0.44. That supports a large change's direction, and not its size. The other quantities are unchecked. Measured with Y alone, in other stacks: −0.14 V for 0.1 nm of its oxide, and −0.22 V for 0.7 nm (Zheng et al., IEEE Transactions on Electron Devices, 2022). No measured shift was compared for Zr.", "limits": "There is no silicon channel, gate metal or fixed charge, and the layer was put at the interface by hand. The potentials have no explicit long-range electrostatics. PET-MAD's energies favour large dipoles more than r²SCAN's do, so it probably exaggerates differences between layers. The slab's free faces can set its gap. The melt's height is fixed by an assumed volume for each oxide, which the added thickness mostly repeats.", "note": "This is one small glass. Its step scatters from glass to glass by 0.6 to 1.2 V, depending on the layer, so only the mean of many is a prediction. A state's shares are as the DFT code divides it among the atoms, and another division would give other shares.", "zero_of_the_shifts": "The blank only adds HfO₂ to HfO₂, which should shift nothing, yet its vacuum step lies 0.26 ± 0.05 V from that of the stack with no layer, for an unknown cause. So the zero of these shifts is unsure by about that much, and those from the blank were mostly more negative than the measured ones. This layer's mean shift is negative from the blank and positive from the stack with no layer, so the calculation doesn't show which way it moves a threshold.", "threshold_shift_of_all_cells_V": {"mean": -0.12, "standard_error": 0.061, "cells": 127, "mean_from_the_stack_with_no_layer": 0.141}, "r2SCAN": {"vacuum_step_hafnia_less_silica_eV": -2.085, "slab_gap_eV": 4.042, "highest_filled_state_shares": {"O": 0.95, "Si": 0.0, "Hf": 0.05, "Zr": 0.0, "Y": 0.0}, "lowest_empty_state_shares": {"O": 0.41, "Si": 0.0, "Hf": 0.55, "Zr": 0.03, "Y": 0.0}, "threshold_shift_V": 0.995, "largest_force_left_eV_per_angstrom": 0.073, "dopants": {"Y": {"effective_coordination_number": 4.85, "oxygen_bond_angstrom": 2.245, "share_of_its_oxygens_on_Si": 0.33, "share_of_its_oxygens_on_Hf": 0.67}, "Zr": {"effective_coordination_number": 4.99, "oxygen_bond_angstrom": 2.068, "share_of_its_oxygens_on_Si": 0.37, "share_of_its_oxygens_on_Hf": 0.59}}, "Si_O_Si_bridges": 41, "oxygens_on_one_Si": 14, "O_O_bonds": 0}, "structure_from_the_learned_potentials": {"cell_angstrom": [10.5, 10.5, 29.0], "elements": "O O O Si O O Si Si O O O O O O Si O O Si Si O O O Si O O Si Si Si Si O O O Si Si O O O O O O O O O Si O Si O O O O O O Si Si Si O Si O Si O Si O O Si O Si Si O O O O O O O Hf Hf O O O Hf O O O Hf O Hf Hf O O O O Hf O Hf O O Hf O Hf O Hf O O Hf O Hf O O O O O O Hf O O O O Hf Hf Hf O O O O O Hf O Hf O O O Hf Hf Hf O O Hf O Hf O O O O O O Zr O Zr O O O Y O O O Zr Zr Y O O O O Zr O O Zr O", "tags": "01010100010011000111100111110000001010000111001100110011100000001111001121211112211112222111111121111222212212222111221122211112121121122122112111111111111111111111111", "positions_angstrom": [[1.491, 1.993, 8.636], [2.587, 4.043, 10.15], [9.067, 2.102, 5.131], [4.461, 1.633, 18.295], [9.126, 8.83, 7.288], [2.785, 1.683, 15.181], [10.117, 4.784, 8.012], [3.852, 3.66, 6.3], [1.049, 8.034, 7.355], [5.086, 8.51, 9.951], [8.272, 7.332, 5.288], [5.706, 0.946, 7.858], [7.198, 2.087, 9.741], [0.41, 10.127, 8.788], [5.2, 6.271, 6.914], [8.322, 10.027, 5.093], [3.523, 3.583, 7.86], [0.505, 1.046, 9.534], [3.657, 1.024, 14.0], [8.947, 3.49, 11.623], [7.584, 8.142, 11.038], [2.605, 4.09, 5.387], [10.39, 8.672, 8.291], [1.186, 1.064, 10.997], [8.748, 5.966, 11.092], [8.344, 2.084, 10.916], [6.405, 9.156, 10.61], [9.831, 4.792, 11.109], [1.323, 4.971, 5.762], [8.034, 4.657, 5.484], [4.728, 7.453, 5.908], [4.507, 6.543, 8.362], [7.152, 0.854, 8.609], [3.943, 8.838, 6.204], [2.643, 7.543, 13.088], [4.949, 4.838, 6.21], [10.22, 4.531, 9.564], [9.481, 3.463, 7.308], [6.614, 1.457, 5.412], [8.233, 0.871, 7.39], [0.058, 4.29, 5.022], [7.194, 10.016, 9.473], [3.178, 1.636, 12.592], [3.904, 7.88, 9.044], [1.112, 4.947, 7.39], [1.286, 8.006, 5.742], [9.521, 1.496, 9.973], [3.558, 1.574, 9.997], [4.82, 10.1, 5.777], [6.773, 6.34, 7.175], [7.846, 1.476, 12.347], [9.922, 7.87, 9.634], [9.26, 3.594, 5.691], [5.319, 1.043, 6.267], [2.826, 2.824, 9.131], [2.689, 7.328, 9.949], [2.764, 0.86, 11.241], [9.29, 6.03, 7.373], [9.034, 8.709, 5.664], [0.013, 8.662, 5.014], [8.076, 6.075, 6.291], [2.578, 8.879, 5.354], [1.52, 6.485, 5.265], [8.101, 0.973, 5.767], [8.481, 7.505, 16.058], [2.434, 9.144, 13.128], [9.076, 7.551, 11.011], [9.977, 7.864, 12.323], [3.565, 8.89, 7.783], [4.25, 2.17, 5.871], [2.772, 9.766, 11.637], [1.043, 9.599, 13.926], [6.926, 5.418, 23.279], [3.494, 7.437, 15.718], [4.214, 5.655, 23.379], [2.72, 9.2, 19.32], [4.013, 7.98, 18.246], [9.128, 9.809, 18.579], [0.415, 5.557, 18.244], [4.33, 1.752, 23.419], [8.238, 0.303, 23.421], [1.339, 8.291, 17.989], [2.345, 3.757, 20.092], [7.465, 8.598, 19.616], [8.245, 9.25, 13.744], [6.995, 7.345, 22.593], [1.432, 3.611, 21.81], [5.292, 7.368, 23.812], [0.012, 3.535, 23.398], [6.635, 0.075, 19.881], [3.614, 9.9, 14.03], [10.17, 4.946, 16.074], [7.87, 1.206, 15.082], [9.853, 8.221, 17.454], [8.404, 1.468, 20.922], [5.059, 2.44, 19.563], [9.588, 9.125, 23.214], [3.272, 5.37, 18.236], [4.39, 6.392, 19.551], [7.401, 3.945, 20.075], [10.134, 1.244, 19.25], [8.054, 8.103, 23.986], [8.341, 6.228, 21.448], [9.204, 5.155, 22.973], [5.721, 2.002, 21.986], [7.017, 2.008, 19.323], [2.744, 2.162, 22.337], [4.924, 5.442, 21.564], [8.439, 1.635, 17.98], [2.36, 5.068, 22.816], [3.009, 0.044, 23.578], [8.513, 9.059, 21.504], [6.416, 3.924, 21.831], [5.892, 6.341, 17.297], [8.912, 7.234, 18.965], [10.117, 3.013, 15.267], [10.287, 6.815, 23.459], [4.203, 8.982, 23.048], [7.251, 5.806, 15.936], [7.682, 0.092, 16.758], [4.661, 3.702, 23.894], [5.522, 0.063, 23.539], [8.049, 3.342, 22.877], [6.233, 7.077, 19.878], [6.73, 9.01, 17.785], [9.192, 5.193, 19.407], [1.647, 4.64, 16.343], [9.415, 1.847, 22.756], [3.893, 4.659, 14.898], [0.236, 0.397, 23.366], [2.722, 7.21, 20.422], [5.337, 8.106, 16.531], [6.858, 0.162, 21.913], [4.146, 6.378, 13.985], [10.162, 3.354, 19.273], [2.907, 7.395, 23.274], [1.717, 0.266, 21.845], [0.424, 6.979, 15.817], [1.324, 6.872, 22.067], [5.828, 8.816, 21.646], [0.38, 1.837, 21.255], [0.104, 5.24, 21.296], [0.866, 8.841, 22.182], [3.353, 9.677, 21.214], [6.164, 9.726, 15.497], [6.789, 0.022, 13.656], [5.908, 6.961, 14.746], [2.479, 5.729, 11.142], [4.081, 5.528, 12.216], [8.557, 4.926, 17.373], [5.897, 1.441, 17.435], [8.265, 3.104, 14.062], [3.625, 2.76, 17.445], [3.652, 0.266, 18.5], [1.136, 10.392, 19.873], [2.208, 6.623, 17.027], [1.676, 3.728, 18.278], [0.663, 1.146, 15.651], [5.938, 9.939, 11.939], [9.728, 9.849, 16.069], [5.166, 1.599, 14.27], [0.664, 5.145, 11.917], [9.839, 8.328, 14.26], [0.909, 1.727, 17.74], [6.528, 3.911, 15.38], [4.68, 3.106, 15.669], [8.804, 5.231, 14.602]]}, "structure_after_r2SCAN": {"cell_angstrom": [10.5, 10.5, 29.0], "elements": "O O O Si O O Si Si O O O O O O Si O O Si Si O O O Si O O Si Si Si Si O O O Si Si O O O O O O O O O Si O Si O O O O O O Si Si Si O Si O Si O Si O O Si O Si Si O O O O O O O Hf Hf O O O Hf O O O Hf O Hf Hf O O O O Hf O Hf O O Hf O Hf O Hf O O Hf O Hf O O O O O O Hf O O O O Hf Hf Hf O O O O O Hf O Hf O O O Hf Hf Hf O O Hf O Hf O O O O O O Zr O Zr O O O Y O O O Zr Zr Y O O O O Zr O O Zr O", "tags": "01010100010011000111100111110000001010000111001100110011100000001111001121211112211112222111111121111222212212222111221122211112121121122122112111111111111111111111111", "positions_angstrom": [[1.491, 1.993, 8.636], [2.627, 4.018, 10.164], [9.067, 2.102, 5.131], [4.933, 1.739, 18.106], [9.126, 8.83, 7.288], [3.136, 1.786, 15.047], [10.117, 4.784, 8.012], [3.852, 3.66, 6.3], [1.049, 8.034, 7.355], [5.156, 8.491, 9.927], [8.272, 7.332, 5.288], [5.706, 0.946, 7.858], [7.268, 2.12, 9.694], [0.446, 10.098, 8.814], [5.2, 6.271, 6.914], [8.322, 10.027, 5.093], [3.523, 3.583, 7.86], [0.571, 1.015, 9.545], [3.954, 1.095, 13.852], [9.087, 3.509, 11.576], [7.644, 8.126, 11.037], [2.605, 4.09, 5.387], [10.39, 8.672, 8.291], [1.306, 1.02, 10.99], [8.826, 5.967, 11.14], [8.431, 2.136, 10.844], [6.47, 9.14, 10.588], [9.951, 4.835, 11.108], [1.323, 4.971, 5.762], [8.034, 4.657, 5.484], [4.728, 7.453, 5.908], [4.507, 6.543, 8.362], [7.152, 0.854, 8.609], [3.943, 8.838, 6.204], [2.951, 7.578, 12.996], [4.949, 4.838, 6.21], [10.28, 4.573, 9.559], [9.481, 3.463, 7.308], [6.614, 1.457, 5.412], [8.233, 0.871, 7.39], [0.058, 4.29, 5.022], [7.245, 10.02, 9.467], [3.374, 1.668, 12.468], [3.938, 7.895, 9.037], [1.112, 4.947, 7.39], [1.286, 8.006, 5.742], [9.603, 1.485, 9.971], [3.633, 1.572, 9.881], [4.82, 10.1, 5.777], [6.773, 6.34, 7.175], [7.958, 1.536, 12.265], [9.931, 7.826, 9.591], [9.26, 3.594, 5.691], [5.319, 1.043, 6.267], [2.836, 2.824, 9.11], [2.719, 7.352, 9.946], [2.907, 0.862, 11.153], [9.29, 6.03, 7.373], [9.034, 8.709, 5.664], [0.013, 8.662, 5.014], [8.076, 6.075, 6.291], [2.578, 8.879, 5.354], [1.52, 6.485, 5.265], [8.101, 0.973, 5.767], [8.876, 7.616, 15.858], [2.73, 9.177, 13.022], [9.143, 7.547, 10.992], [10.139, 7.881, 12.218], [3.565, 8.89, 7.783], [4.25, 2.17, 5.871], [3.016, 9.777, 11.518], [1.339, 9.63, 13.78], [7.47, 5.544, 23.066], [3.936, 7.498, 15.527], [4.758, 5.781, 23.166], [3.198, 9.296, 19.122], [4.488, 8.095, 18.04], [9.632, 9.904, 18.429], [0.894, 5.663, 18.055], [4.875, 1.878, 23.206], [8.782, 0.43, 23.208], [1.8, 8.397, 17.79], [2.865, 3.853, 19.867], [7.964, 8.717, 19.415], [8.561, 9.406, 13.609], [7.54, 7.472, 22.38], [1.976, 3.737, 21.597], [5.836, 7.494, 23.599], [0.556, 3.661, 23.186], [7.15, 0.203, 19.671], [3.898, 9.97, 13.912], [10.594, 5.022, 15.88], [8.207, 1.286, 14.929], [10.316, 8.326, 17.268], [8.924, 1.601, 20.707], [5.539, 2.54, 19.37], [10.132, 9.252, 23.001], [3.726, 5.476, 18.002], [4.926, 6.486, 19.276], [7.907, 4.063, 19.853], [10.622, 1.336, 19.066], [8.599, 8.23, 23.773], [8.885, 6.354, 21.235], [9.748, 5.281, 22.76], [6.265, 2.128, 21.773], [7.508, 2.127, 19.11], [3.289, 2.288, 22.124], [5.468, 5.568, 21.351], [8.917, 1.713, 17.776], [2.904, 5.194, 22.603], [3.553, 0.17, 23.365], [9.057, 9.185, 21.291], [6.96, 4.05, 21.618], [6.314, 6.413, 17.17], [9.39, 7.334, 18.756], [10.492, 3.091, 15.103], [10.831, 6.941, 23.246], [4.748, 9.108, 22.836], [7.664, 5.881, 15.778], [8.096, 0.189, 16.584], [5.205, 3.828, 23.68], [6.066, 0.189, 23.326], [8.593, 3.468, 22.664], [6.748, 7.185, 19.689], [7.208, 9.081, 17.595], [9.681, 5.316, 19.222], [2.08, 4.726, 16.135], [9.96, 1.973, 22.543], [4.298, 4.751, 14.669], [0.78, 0.524, 23.153], [3.24, 7.308, 20.194], [5.762, 8.189, 16.353], [7.402, 0.288, 21.7], [4.557, 6.468, 13.779], [10.652, 3.466, 19.05], [3.451, 7.522, 23.062], [2.262, 0.392, 21.632], [0.823, 7.071, 15.655], [1.868, 6.999, 21.854], [6.373, 8.942, 21.433], [0.909, 1.967, 21.043], [0.639, 5.354, 21.085], [1.41, 8.968, 21.969], [3.881, 9.783, 20.994], [6.467, 9.844, 15.374], [7.042, 0.095, 13.531], [6.334, 7.018, 14.576], [2.629, 5.74, 11.118], [4.344, 5.602, 12.022], [9.005, 5.043, 17.197], [6.361, 1.562, 17.242], [8.602, 3.166, 13.942], [4.075, 2.86, 17.268], [4.136, 0.366, 18.297], [1.645, 10.508, 19.674], [2.626, 6.708, 16.829], [2.136, 3.824, 18.075], [1.024, 1.237, 15.479], [6.04, 9.942, 11.913], [10.104, 9.949, 15.905], [5.466, 1.684, 14.066], [0.792, 5.171, 11.911], [10.114, 8.412, 14.129], [1.369, 1.813, 17.541], [6.91, 3.992, 15.241], [5.049, 3.198, 15.474], [9.188, 5.303, 14.449]]}, "run_times": ["melt and quench of 2 cells with the learned potential PET-MAD, 64 runs (167 atoms): 2,131 to 6,857 s each on 4 vCPUs (AMD EPYC, Intel Xeon).", "r²SCAN relaxation, 127 runs (167 atoms): 118 to 1,053 s each on 16 vCPUs (AMD EPYC, Intel Xeon).", "HSE06 single point, 4 runs (167 atoms): 379 to 1,100 s each on 16 vCPUs (AMD EPYC)."]}